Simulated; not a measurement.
{"formula": "Rb2CoSe2", "space_group": "Ibam", "property": "band gap and magnetic moments under pressure", "method": {"name": "r²SCAN+rVV10, from cells of slightly less and more volume with the shape and atoms relaxed, at 0 K", "program": "dft", "known_error": "In our tests of r²SCAN on nine mostly stiff crystals without moments, the gap's dE/d ln V was on average 1.0 eV from the measured one and its dE/dP 7 meV per GPa, though a soft crystal's error per GPa can be many times that, and those tests say nothing of a magnet's slopes."}, "notes": ["The remaining notes are on the crystal's structure and ground state.", "Without a U, the gap in r²SCAN+rVV10 of a compound with moments on an open d shell can be several times too narrow.", "r²SCAN+rVV10 can choose the wrong magnetic order, or give one to a crystal that really has none."], "caution": "Some of these results are doubtful; see the notes after them.", "values": {"gap_slope_with_pressure_meV_per_GPa": -23.5, "gap_slope_with_log_volume_eV": 0.58, "least_direct_gap_slope_with_log_volume_eV": 0.58, "log_moment_slope_with_log_volume": 0.18, "hydrostatic_bulk_modulus_GPa": 24.9}, "structure": {"cell": {"a": 7.102, "b": 13.575, "c": 6.419}, "sites": [["Rb", "8j", 0.166, 0.3538, 0], ["Co", "4a", 0, 0, 0.25], ["Se", "8j", 0.1782, 0.099, 0]], "relaxed_in": "r²SCAN+rVV10", "starting_structure": "a calculated one from the Materials Project"}, "ground_state": {"method": "r²SCAN+rVV10", "program": "dft", "energy_above_hull_meV_per_atom": 0, "band_gap_eV": 1.59, "magnetic_order": "antiferromagnetic"}, "notes_on_the_results": {"notes": ["With 2% less and more volume (steps of 0.02 in ln V), and the shape and atoms relaxed, in the same magnetic order, the pressure changes by +0.52 and −0.47 GPa, which is a bulk modulus of 24.9 GPa. Each 1% of volume changes a by 0.39%, b by 0.33% and c by 0.28%.", "The r²SCAN+rVV10 gap changes by −12 meV when squeezed and by +11 meV when stretched, so dE/d ln V is 0.58 eV and dE/dP is −23.5 meV per GPa.", "The gap stays direct, so the least direct gap has nearly the same slope.", "The integral of the spin density's size, which is 0.53 μB per atom, changes by −0.36% when squeezed and by +0.35% when stretched, so d ln m/d ln V is 0.18.", "A slope of under 1 eV in the volume is within the method's error, so even its sign is unsure."]}, "run_times": {"this_property": ["r²SCAN+rVV10 relaxation in a fixed cell, 6 runs (10 atoms, 128 k-points, spin-polarised): from 25 s (1 step) to 47 s (3 steps) on 16 vCPUs (AMD EPYC), summing to 3.7 min.", "r²SCAN+rVV10 single point with band energies, 3 runs (10 atoms, 128 k-points, bands at 37 k-points, spin-polarised): 23 to 25 s each on 16 vCPUs (AMD EPYC), summing to 71 s.", "Together these used 78 vCPU-minutes."]}}